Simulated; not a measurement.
{"formula": "Tl2Cd2(SO4)3", "space_group": "P2_13", "property": "the elastic constants, and the bulk, shear and Young's moduli, in a hybrid", "method": {"name": "small strains in a hybrid, starting from the crystal as relaxed in PBE0", "program": "dft", "run_in": "PBE0", "in_general": "The crystal is strained slightly along each independent direction, in the hybrid that relaxed it and its own magnetic order. Each cell's atoms are relaxed on a coarse k-mesh, and r²SCAN's change of stress on a fine one corrects for that, except in a magnetic or correlated insulator, or where a strain nearly closes r²SCAN's gap. The moduli are Hill's means at 0 K. The DFT code relaxes the crystal and each strained cell's atoms, and gives the stresses. Our own scripts combine them and fit the constants."}, "structure": {"cell": {"a": 10.514}, "sites": [["Tl", "4a", 0.0529, 0.0529, 0.0529], ["Tl", "4a", 0.8181, 0.8181, 0.8181], ["Cd", "4a", 0.3311, 0.3311, 0.3311], ["Cd", "4a", 0.5891, 0.5891, 0.5891], ["S", "12b", 0.0144, 0.2238, 0.375], ["O", "12b", -0.0084, 0.5922, 0.1752], ["O", "12b", 0.0123, 0.0675, 0.7363], ["O", "12b", 0.0321, 0.8117, 0.2229], ["O", "12b", 0.0884, 0.8541, 0.7553]], "relaxed_in": "PBE0", "starting_structure": "a measured one from the Crystallography Open Database"}, "values": {"bulk_modulus_in_GPa": null, "shear_modulus_in_GPa": null, "Young's_modulus_in_GPa": null}, "notes_on_the_results": {"notes": ["There are no elastic constants in PBE0. The strained cells are first relaxed in r²SCAN, from PBE0's structure. There a strain of about 1% moves atoms by up to 0.54 Å, too far for the stresses to be taken as linear in it. So in that functional, and at that lattice, the crystal is very soft along that motion, or unstable. Atoms of the site O4 move furthest, one of them roughly along [201], under the strain ε₂ = −1%, ε₅ = +1.5%."]}, "run_times": {"this_calculation": ["r²SCAN relaxation in a fixed cell for the elastic constants, 2 runs (76 atoms, 3×3×3 k-mesh): 5.4 min (9 steps) and 20 min (23 steps) on 16 vCPUs.", "r²SCAN relaxation in a fixed cell for the elastic constants, unconverged (76 atoms, 3×3×3 k-mesh, 30 steps): 28 min on 16 vCPUs (AMD EPYC).", "r²SCAN single point for the elastic constants (76 atoms, 3×3×3 k-mesh): 45 s on 16 vCPUs (AMD EPYC).", "Together these used 14 vCPU-hours."]}}